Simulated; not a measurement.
{"material": "amorphous Ge₅Te₈₉Se₆", "nominal_atomic_percent": {"Ge": 5.0, "Se": 6.0, "Te": 89.0}, "how_its_cells_were_made": "A learned potential (a NEP) cooled 6 melts of about 100 atoms (starting temperature 1200 K) at 0.7 K/ps, under 0.3 GPa, and another, PET-MAD, annealed them. VASP, in r²SCAN+rVV10 without spin, then relaxed each glass's atoms and volume at 0 K. The melts were cooled under a load, which was chosen to bring six trial glasses near their measured densities. So fast a quench leaves more disorder than a real glass has, and the composition may really crystallise or unmix.", "cell": "Number 6 of 6. One cell's values scatter about the glass's.", "atoms_in_the_cell": {"Ge": 5, "Se": 6, "Te": 89}, "structure": {"method": "A learned potential's quench, last relaxed in r²SCAN+rVV10 by our DFT code.", "cubic_cell_side_angstrom": 15.333, "positions_angstrom": {"Ge": [[8.57, 11.32, 12.75], [8.45, 4.12, 3.15], [9.11, 8.15, 11.31], [10.59, 1.08, 5.78], [8.03, 13.51, 9.97]], "Se": [[8.68, 9.15, 13.63], [6.07, 14.5, 9.14], [10.68, 11.79, 11.73], [12.53, 2.36, 5.44], [14.56, 0.93, 12.25], [6.93, 11.58, 11.03]], "Te": [[3.13, 6.55, 1.85], [3.66, 12.72, 14.23], [5.26, 2.18, 9.2], [12.4, 9.32, 3.36], [2.39, 3.09, 2.57], [5.29, 1.32, 1.28], [13.71, 1.93, 0.53], [6.2, 3.83, 15.16], [11.25, 13.96, 5.09], [7.56, 13.77, 2.87], [0.45, 1.74, 8.81], [8.95, 12.8, 6.04], [5.55, 14.42, 6.34], [12.54, 6.26, 11.66], [9.21, 8.27, 6.55], [0.19, 4.52, 3.62], [0.04, 9.26, 10.2], [0.21, 6.19, 1.23], [9.93, 5.78, 12.47], [15.3, 5.69, 7.58], [11.01, 7.82, 0.92], [15.25, 15.3, 4.62], [12.96, 2.83, 12.73], [2.7, 6.7, 4.88], [0.66, 8.86, 5.08], [8.53, 1.68, 4.16], [4.88, 8.45, 5.32], [6.4, 2.85, 12.47], [11.99, 3.65, 1.91], [7.1, 11.51, 1.31], [3.53, 10.84, 5.41], [8.5, 5.04, 9.49], [11.36, 4.56, 6.3], [4.27, 4.76, 8.62], [2.78, 8.92, 9.29], [10.2, 10.76, 2.25], [7.72, 7.61, 2.34], [1.32, 13.67, 6.33], [1.86, 12.46, 2.27], [14.07, 14.99, 7.91], [12.36, 0.12, 2.2], [9.08, 3.66, 0.62], [6.8, 2.2, 6.71], [3.74, 9.16, 1.32], [3.91, 12.91, 11.52], [4.37, 3.0, 4.56], [10.54, 6.71, 8.59], [14.47, 11.63, 9.16], [0.3, 13.09, 13.62], [12.5, 3.54, 9.99], [0.57, 9.72, 13.36], [3.56, 11.28, 8.2], [13.92, 6.93, 5.53], [12.54, 10.33, 7.57], [7.13, 5.01, 7.0], [1.95, 4.29, 10.19], [10.05, 12.36, 8.63], [6.01, 5.16, 3.44], [11.96, 0.74, 9.52], [10.28, 5.83, 4.02], [11.57, 11.98, 15.29], [4.9, 14.36, 3.37], [3.49, 0.17, 14.84], [8.99, 2.2, 11.95], [0.91, 3.32, 6.48], [3.34, 6.12, 13.78], [14.54, 12.29, 1.31], [6.36, 6.99, 11.3], [12.75, 5.71, 0.14], [7.86, 9.7, 4.14], [7.9, 9.87, 8.44], [5.8, 7.95, 8.71], [1.82, 3.69, 14.29], [11.81, 9.17, 11.57], [1.59, 15.19, 2.37], [0.72, 6.91, 13.14], [6.11, 8.61, 15.18], [1.24, 13.61, 10.95], [3.13, 0.22, 7.43], [9.28, 14.75, 11.98], [15.2, 9.54, 0.98], [12.88, 9.07, 14.41], [10.38, 14.47, 0.57], [7.71, 13.17, 14.41], [13.79, 11.02, 5.2], [2.77, 2.39, 12.05], [4.61, 8.82, 12.64], [9.49, 1.27, 8.14], [13.2, 14.05, 12.64]]}}, "density": {"method": "The volume that VASP's r²SCAN+rVV10 gave after the learned potential's quench.", "known_error": "It was about 4% under the measured density in 32 chalcogenide glasses and films.", "g_per_cm3": 5.62}, "thermal_conductivity": {"method": "Calculated by the harmonic theory of Allen and Feldman, in r²SCAN+rVV10 without spin, by our plane-wave PAW DFT code. That relaxed the cell's atoms again at its volume, to 0.003 eV/Å, and found its force constants by perturbation theory, at 300 eV and Γ. They were interpolated to 4×4×4 wavevectors, with the long-ranged forces of the Born charges. A mode's diffusivity sums its couplings to the others by the heat flux, and we gave that sum's delta function a Gaussian's standard deviation of 0.25 meV, which is four spacings of the lower half of the modes. The modes have Bose–Einstein statistics, and the structure is frozen at every temperature. Anharmonicity, the long free paths of sound waves, any electrons' heat and a film's interfaces are left out.", "known_error": "It usually reads low, and it failed its check on changes. For about 35 chalcogenide glasses and films at room temperature, it gave a median of about 0.75 of the measured value, and 0.6 to 1.15 for eight in ten. Most bulk selenides read about 0.7, as did Ge₂Sb₂Te₅, the best-measured film, while one laboratory's films and two Te-rich glasses mostly read high. It followed the changes among bulk Ge–Ga–Se glasses, but among like tellurides it did worse than assuming none. Other temperatures are unchecked, and many such glasses soften or crystallise below 600 K.", "cautions": ["Some of these results are doubtful; see the notes after them."], "at_300_k_w_per_m_k": 0.149, "along_x_y_and_z_at_300_k_w_per_m_k": [0.135, 0.16, 0.153], "by_temperature_w_per_m_k": {"100 K": 0.142, "150 K": 0.146, "200 K": 0.148, "250 K": 0.149, "300 K": 0.149, "400 K": 0.15, "500 K": 0.15, "600 K": 0.15}, "notes_on_the_results": {"cautions": ["In this cell, some interpolated modes away from Γ are imaginary, and are left out."]}}, "dielectric_response": {"method": "Perturbation theory in r²SCAN+rVV10 by our DFT code, on one shifted k-point, with the ions' part from the harmonic modes at Γ. One soft mode can dominate that part in a cell.", "known_error": "These weren't checked against measurements, and defect levels in a quenched cell's gap can inflate them. In 99 chalcogenide cells the electronic constant was a median 6% above that of a method in VASP, and the static one 9%. In this cell, the program warned that the k-points may be too few for this response.", "electronic_dielectric_constant": 21.4, "static_dielectric_constant": 50.5, "mean_born_charges_e": {"Ge": 2.63, "Se": -2.36, "Te": 0.01}}, "run_times": ["r²SCAN+rVV10 relaxation, perturbation theory with a field and Allen–Feldman sums in our DFT code (100 atoms): 3,463 s on 16 vCPUs (AMD EPYC)."]}